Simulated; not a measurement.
{"formula": "Sc5InAl4", "space_group": "P4/mmm", "property": "relaxed structure and formation energy", "method": {"name": "r²SCAN", "program": "dft", "known_error": "On alloys and other crystals with few anions or none in our tests, it missed measured formation enthalpies by 0.05 eV per atom and volumes by 1.5% on average. Its competing phases and elements may have used any of our builds. Put on one zero, their energies agreed within 0.13 meV per atom in nine of ten, but about one magnetic run in fifty ended in another state."}, "notes": ["A learned potential took the relaxation's first steps, and DFT finished it. No distortion of lower symmetry was looked for, except any that an order of spins or orbitals brings, so the crystal may be unstable against one.", "The hull is built from a list of measured and predicted phases of these elements, in the same method. Most of those were relaxed by a learned potential and then loosely by DFT, which in a few left the potential's cell as it was.", "In our tests the cohesive energies of 22 transition metals missed by 0.4 eV per atom on average, and a compound carries its elements' errors in proportion.", "The states at the Fermi level are averaged over about 0.1 eV.", "A label such as Sc1 counts that element's sites, in the structure's order.", "The formation energy is relative to hcp Sc (ferromagnetic in r²SCAN, unlike the real metal; the moments lower that metal by about 40 meV per Sc atom), tetragonal In and fcc Al.", "Our list of phases has no other structure of this formula, so none was compared."], "values": {"formation_energy_eV_per_atom": -0.474, "energy_above_hull_meV_per_atom": 20, "cohesive_energy_eV_per_atom": 4.16, "band_gap_eV": 0.0, "states_at_fermi_level_per_eV_per_atom": 0.39, "unenhanced_sommerfeld_coefficient_mJ_per_K2_per_mol_of_atoms": 0.93, "density_g_per_cm3": 3.76, "volume_Å3_per_atom": 19.78, "magnetic_order": "none", "dimensions_of_bonding": 3, "is_polar": false, "nearest_neighbours_Å": {"Sc–Al": 2.92, "Sc–In": 3.06}, "neighbours": {"Sc1": "8 Al at 2.92 Å and 6 Sc (2 at 3.34 and 4 at 3.38 Å)", "Sc2": "8 Al (4 at 2.92 and 4 at 2.93 Å) and 6 Sc (1 at 3.34, 4 at 3.38 and 1 at 3.40 Å)", "Sc3": "4 Al at 2.94 Å, 4 In at 3.06 Å and 5 Sc (4 at 3.38 and 1 at 3.40 Å)", "In": "8 Sc at 3.06 Å and 4 In at 3.38 Å", "Al1": "8 Sc at 2.92 Å", "Al2": "8 Sc (4 at 2.93 and 4 at 2.94 Å)"}, "shortest_distances_of_other_pairs_Å": {"Al–Al": 3.33, "In–Al": 3.61}, "lowest_mixture_of_other_formulas": [{"formula": "ScAl", "space_group": "Pbam", "share_of_atoms": 0.8, "formation_energy_eV_per_atom": -0.479, "structure_is_from": "OQMD"}, {"formula": "ScIn", "space_group": "P4/mmm", "share_of_atoms": 0.2, "formation_energy_eV_per_atom": -0.556, "structure_is_from": "the Materials Project"}], "energy_above_that_mixture_meV_per_atom": 20}, "structure": {"cell": {"a": 3.384, "c": 17.275}, "sites": [["Sc", "1a", 0, 0, 0], ["Sc", "2g", 0, 0, 0.1931], ["Sc", "2g", 0, 0, 0.3897], ["In", "1d", 0.5, 0.5, 0.5], ["Al", "2h", 0.5, 0.5, 0.0964], ["Al", "2h", 0.5, 0.5, 0.2908]], "relaxed_in": "r²SCAN", "before_relaxation": {"source": "a calculated one from the Alexandria database", "space_group": "P4/mmm", "cell": {"a": 3.361, "c": 17.62}, "sites": [["Sc", "1a", 0, 0, 0], ["Sc", "2g", 0, 0, 0.192], ["Sc", "2g", 0, 0, 0.3882], ["In", "1d", 0.5, 0.5, 0.5], ["Al", "2h", 0.5, 0.5, 0.0959], ["Al", "2h", 0.5, 0.5, 0.2897]]}}, "notes_on_the_results": {"notes": ["The relaxed crystal is itself among the listed phases, one from Alexandria.", "No lower state came from starting with parallel or opposed spins."]}, "run_times": {"relaxation_and_ground_state": ["The learned potential PET-MAD, first guess at the structure, which DFT may not use (10 atoms): 12 s on 4 vCPUs (AMD EPYC).", "r²SCAN single point, 11 runs: from 8 s (10 atoms, 162 k-points, light settings) to 22 s (10 atoms, 162 k-points, spin-polarised, light settings) on 4 vCPUs (AMD EPYC), summing to 2.5 min.", "r²SCAN single point, 3 runs (20 atoms, spin-polarised, light settings): from 12 s (98 k-points) to 16 s (100 k-points) on 16 vCPUs (AMD EPYC), summing to 41 s.", "r²SCAN relaxation (10 atoms, 256 k-points, 5 steps): 7 s on 16 vCPUs (AMD EPYC).", "r²SCAN single point with band energies (10 atoms, 256 k-points, bands at 126 k-points): 7 s on 16 vCPUs (AMD EPYC).", "Together these used 25 vCPU-minutes."]}}